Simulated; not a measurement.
{"formula": "Rb2NaMnF6", "space_group": "I4/mmm", "property": "phonon spectrum", "method": {"name": "harmonic phonons by finite displacements in r²SCAN+U", "program": "The DFT code for the forces and phonopy 4.13 for the interpolation, with our own scripts for the force constants and sums", "known_error": "In our tests of r²SCAN on magnetic insulators, mostly with a U, the highest optical frequency at Γ, without any longitudinal shift, was typically 1% from the measured one and at worst 35% (17 crystals), and the entropy, which lacks the spins' part, up to 22% too low (4)."}, "notes": ["The force constants are from frozen waves at 4 distinct wavevectors, on a superlattice that is at least 11 Å across.", "The LO–TO splitting is from Born charges and ε∞ found by perturbation theory with PBEsol+U, on the crystal as relaxed in PBEsol+U, with a U of 3.9 eV on Mn, so the longitudinal modes and the highest frequency are less sure than the rest.", "The optical frequencies at Γ are without the shift of the longitudinal modes.", "The sums over the modes are given whether or not the crystal survives to each temperature, and leave out anharmonicity, thermal expansion and the spins' part.", "An instability between the calculated wavevectors could be missed, as could a weak one to a uniform strain.", "The Debye temperature is that of a Debye spectrum with the same mean frequency, and can lie far from the usual one, which rests on the sound waves.", "The dispersion's lines are in the reciprocal axes of the conventional cell, and run from Γ up to the wave that doubles the primitive cell. A point with * is interpolated, which is least sure for the lowest branches, and can make a real mode imaginary. At ζ = 0 the longitudinal modes have their shift for that direction.", "Wavevectors q are in the reciprocal axes of the conventional cell.", "The remaining notes are on the crystal's structure and ground state.", "In our tests on five chlorides and bromides, the gap in r²SCAN with a U was up to 1.5 eV too narrow. We have tested no fluoride, whose gap may be several eV too narrow.", "r²SCAN+U can choose the wrong magnetic order, or give one to a crystal that really has none."], "caution": "The crystal's structure or ground state is in some doubt; see the notes after the results.", "structure": {"cell": {"a": 5.879, "c": 8.704}, "sites": [["Rb", "4d", 0, 0.5, 0.25], ["Na", "2a", 0, 0, 0], ["Mn", "2b", 0, 0, 0.5], ["F", "4e", 0, 0, 0.2587], ["F", "8h", 0.2747, 0.2747, 0]], "relaxed_in": "r²SCAN+U (U = 1.7 eV on Mn)", "starting_structure": "a measured one from the Crystallography Open Database"}, "values": {"has_imaginary_modes": false, "highest_frequency_cm-1": 608, "optical_frequencies_at_gamma_cm-1": [80, 89, 92, 92, 99, 99, 109, 109, 111, 172, 172, 184, 213, 213, 223, 232, 232, 268, 277, 285, 285, 287, 322, 356, 539, 554, 554], "highest_longitudinal_frequency_at_gamma_cm-1": 608, "frequencies_at_zone_boundary_cm-1": {"q = (1/2, 0, 1/2)": [68, 69, 73, 79, 88, 93, 99, 116, 118, 118, 120, 137, 168, 188, 195, 203, 205, 214, 222, 250, 275, 281, 285, 299, 300, 346, 359, 538, 543, 596], "q = (0, 0, 1)": [74, 74, 77, 83, 84, 84, 101, 101, 106, 128, 136, 136, 174, 174, 189, 206, 210, 210, 217, 217, 263, 287, 287, 291, 326, 372, 373, 538, 555, 555], "q = (1/2, 1/2, 0)": [76, 77, 77, 82, 84, 99, 101, 102, 107, 115, 127, 136, 182, 186, 186, 206, 207, 211, 219, 257, 263, 288, 297, 306, 309, 355, 381, 533, 556, 571]}, "dispersion_cm-1": {"(ζ, 0, 0)": {"ζ = 0": [0, 0, 0, 80, 89, 92, 92, 99, 99, 109, 111, 127, 172, 180, 184, 213, 223, 232, 232, 255, 268, 277, 285, 287, 292, 322, 356, 539, 554, 608], "ζ = 1/2*": [59, 65, 81, 84, 87, 94, 97, 108, 115, 119, 120, 133, 172, 183, 187, 210, 217, 222, 224, 233, 273, 276, 297, 300, 307, 339, 357, 537, 543, 597], "ζ = 1": [74, 74, 77, 83, 84, 84, 101, 101, 106, 128, 136, 136, 174, 174, 189, 206, 210, 210, 217, 217, 263, 287, 287, 291, 326, 372, 373, 538, 555, 555]}, "(ζ, ζ, 0)": {"ζ = 0": [0, 0, 0, 80, 89, 92, 92, 99, 99, 109, 111, 127, 172, 180, 184, 213, 223, 232, 232, 255, 268, 277, 285, 287, 292, 322, 356, 539, 554, 608], "ζ = 1/4*": [49, 49, 77, 86, 86, 90, 98, 99, 105, 106, 118, 141, 177, 182, 185, 211, 218, 221, 226, 244, 270, 287, 292, 297, 299, 341, 355, 537, 554, 592], "ζ = 1/2": [76, 77, 77, 82, 84, 99, 101, 102, 107, 115, 127, 136, 182, 186, 186, 206, 207, 211, 219, 257, 263, 288, 297, 306, 309, 355, 381, 533, 556, 571]}, "(0, 0, ζ)": {"ζ = 0": [0, 0, 0, 80, 89, 92, 92, 99, 99, 109, 109, 132, 172, 172, 184, 213, 213, 232, 232, 241, 268, 277, 285, 285, 301, 322, 434, 539, 554, 554], "ζ = 1/2*": [47, 47, 78, 82, 83, 90, 90, 107, 107, 117, 117, 144, 174, 174, 187, 210, 210, 213, 226, 226, 265, 284, 286, 286, 304, 343, 416, 539, 554, 554], "ζ = 1": [74, 74, 77, 83, 84, 84, 101, 101, 106, 128, 136, 136, 174, 174, 189, 206, 210, 210, 217, 217, 263, 287, 287, 291, 326, 372, 373, 538, 555, 555]}}, "density_of_states": {"bin_width_cm-1": 40, "percent_of_modes": [1, 9, 23, 7, 10, 14, 7, 12, 4, 3, 0, 0, 0, 7, 3, 0]}, "mean_frequency_cm-1": 221, "mean_frequency_by_element_cm-1": {"Rb": 88, "Na": 214, "Mn": 307, "F": 253}, "debye_temperature_of_the_mean_frequency_K": 424, "widest_gap_cm-1": 99, "branch_groups": [{"branches": 12, "range_cm-1": [0, 144], "kinetic_energy_percent": {"Rb": 49, "F": 40}}, {"branches": 3, "range_cm-1": [168, 195], "kinetic_energy_percent": {"F": 93}}, {"branches": 5, "range_cm-1": [201, 257], "kinetic_energy_percent": {"F": 52, "Na": 46}}, {"branches": 7, "range_cm-1": [263, 434], "kinetic_energy_percent": {"F": 81, "Mn": 15}}, {"branches": 3, "range_cm-1": [533, 608], "kinetic_energy_percent": {"F": 72, "Mn": 28}}], "zero_point_energy_meV_per_atom": 41.1, "vibrational_free_energy_meV_per_atom": {"50 K": 41, "100 K": 37, "200 K": 21, "298 K": -5, "600 K": -126, "1000 K": -346}, "vibrational_entropy_J_per_K_mol_atoms": {"50 K": 3.0, "100 K": 9.7, "200 K": 21.3, "298 K": 29.8, "600 K": 46.1, "1000 K": 58.6}, "isochoric_heat_capacity_J_per_K_mol_atoms": {"50 K": 6.3, "100 K": 13.3, "200 K": 19.8, "298 K": 22.2, "600 K": 24.2, "1000 K": 24.7}, "isochoric_specific_heat_at_298_K_J_per_g_K": 0.611, "mean_on_site_force_constant_N_per_m": {"Rb": 43, "Na": 65, "Mn": 414, "F": 92}, "rms_displacement_along_one_axis_at_298_K_Å": {"Rb": 0.119, "Na": 0.104, "Mn": 0.085, "F": 0.126}, "rms_displacement_along_one_axis_at_0_K_Å": {"Rb": 0.049, "Na": 0.061, "Mn": 0.041, "F": 0.069}, "rms_displacement_by_axis_at_298_K_Å": {"Rb": {"c": 0.119, "perpendicular to c": 0.118}, "Na": {"c": 0.1, "perpendicular to c": 0.105}, "Mn": {"c": 0.087, "perpendicular to c": 0.084}, "F": {"c": 0.124, "perpendicular to c": 0.127}}}, "ground_state": {"method": "r²SCAN+U", "program": "dft", "energy_above_hull_meV_per_atom": 0, "magnetic_order": "ferromagnetic", "kind_of_order_is_decided_in_this_method": false}, "notes_on_the_results": {"notes": ["The zone's boundary is listed only where a wave doubles the cell. The softest mode there has 71% of its kinetic energy on Rb, 18% on F and 11% on Mn. Rb moves furthest.", "The forces are those of its calculated ferromagnetic order at 0 K.", "The remaining notes are on the crystal's structure and ground state.", "The magnetic order is undecided, since the lowest states are too close to rank with confidence.", "The gap depends on the order: in r²SCAN+U and on the same k-points, another state, with opposed spins and no net moment, has a gap that is 0.16 eV wider."]}, "run_times": {"this_property": ["r²SCAN+U single point (10 atoms, 6×6×6 k-mesh, spin-polarised): 18 s on 4 vCPUs (AMD EPYC).", "r²SCAN+U single point, 31 runs (spin-polarised): from 16 s (10 atoms, 6×6×6 k-mesh) to 46 s (20 atoms, 108 k-points) on 16 vCPUs (AMD EPYC), summing to 15 min.", "PBEsol+U single point, 4 runs (10 atoms, 75 k-points, spin-polarised): from 3 s to 9 s on 4 vCPUs, summing to 24 s.", "PBEsol+U search for the lowest filling of the orbitals, 2 runs (10 atoms, 16 k-points, spin-polarised, light settings): 2 to 3 s each on 4 vCPUs (Intel Xeon).", "PBEsol+U relaxation, 2 runs (10 atoms, spin-polarised): 12 s (75 k-points, 7 steps) and 12 s (245 k-points, 2 steps) on 4 vCPUs (Intel Xeon 6975P-C).", "PBEsol+U single point with band energies, 3 runs (10 atoms, 245 k-points, spin-polarised): from 7 s (bands at 17 k-points) to 14 s (bands at 61 k-points) on 4 vCPUs, summing to 32 s.", "PBEsol+U DFPT permittivity and Born charges with their ground state (10 atoms, 5×5×5 k-mesh, further k-points of its own for the field's response, spin-polarised): 17 s on 16 vCPUs (AMD EPYC).", "phonopy, phonon spectrum and thermal properties from given force constants (10 atoms): 4 s on 4 vCPUs (AMD EPYC).", "phonopy, phonon density of states from given force constants (10 atoms): 3 s on 4 vCPUs (AMD EPYC).", "phonopy, phonon dispersion from given force constants (10 atoms): 1 s on 4 vCPUs (AMD EPYC).", "Together these used 4.3 vCPU-hours."]}}